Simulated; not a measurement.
{"material": "amorphous C₉₅H₅ at 3.254 g/cm³", "family": "covalent amorphous films", "design": {"base": "C", "second": "H", "second_percent": 5, "third": null, "third_percent": 0, "fourth": null, "fourth_percent": 0, "packing": 96}, "nominal_atomic_percent": {"C": 95.0, "H": 5.0}, "method": "One cell of this glass, which learned potentials quenched from the melt and DFT then relaxed. One cell's values scatter about the glass's. Springs hindered gas molecules from forming while it was hot, and where there is Si they also hinder any O from bonding to C or H. The density is an input. So fast a quench leaves far more dangling bonds than a real film has, and the composition may really crystallise or unmix. VASP then calculated the cells in r²SCAN+rVV10 at one k-point, without spin. A cell counts as relaxed if no force is over 0.15 eV/Å. A learned potential proposes how the ions follow a strain or a field, and directions in which it slides are pinned. That can leave one cell's modulus a fifth too high. The moduli are Voigt's averages, an upper bound. Neighbours are counted within 0.4 Å of the sum of their covalent radii but not across four-membered rings, and their means are over the atoms other than hydrogen. The mean bond length averages each kind of bond's median, and leaves out bonds to hydrogen. The formation energy is from the elements' crystals and molecules, whose runs had their own cutoff and k-meshes, with no correction. The electrons' responses are plain r²SCAN's. The spectrum is of independent electrons on a finer mesh, with the empty bands raised by HSE06's shift. The index is at 633 nm, from ε∞ in a finite field, with that spectrum's dispersion. A defect's absorption can pull a cell's index below √ε∞.", "check_against_measurements": {"summary": "Against measurements on deposited films, at their measured densities, this method's mean error, and its root-mean-square error in a change, were: Young's modulus 15% high and 31% (9 cases, and 4 with no value); index 31% high and 76% (10 cases, and 7 with no value); dielectric constant κ 4% low and 23% (13 cases, and 1 with no value). Over amorphous materials of all sorts, they were 1% high and 2% for 50 bond lengths, and 1% high and 13% for 53 coordination numbers. The index did no better than predicting no change. No formation energy or thermal conductivity was compared.", "properties": {"Young's modulus": {"bar": "missed, with an error in a change of 31%, against a bar of 22% and 143% for predicting no change", "least_change_taken_as_resolved": "37%"}, "dielectric constant κ": {"bar": "missed, with an error in a change of 23%, against a bar of 15% and 40% for predicting no change", "least_change_taken_as_resolved": "27%"}, "mean bond length": {"bar": "missed, with an error in a change of 2.7% among films, against a bar of 2% and 22% for predicting no change", "least_change_taken_as_resolved": "4%"}, "mean coordination number": {"bar": "missed, with an error in a change of 13% (15% among films), against a bar of 10% and 69% for predicting no change", "least_change_taken_as_resolved": "17%"}}, "failed": {"refractive index": "an error in a change of 76%, against a bar of 3.5% and 18% for predicting no change"}}, "doubts": ["Its gap in r²SCAN is under 0.25 eV on the spectrum's finer mesh, and defect levels often inflate such a cell's ε∞, which here is 9.1."], "atoms_in_the_cell": {"C": 98, "H": 4}, "density_g_per_cm3": 3.254, "youngs_modulus_gpa": 820.759, "mean_coordination": 3.796, "mean_bond_length_angstrom": 1.518, "formation_energy_ev_per_atom": 0.628, "pressure_gpa": 19.806, "bulk_modulus_gpa": 400.913, "shear_modulus_gpa": 354.143, "electronic_dielectric_constant": 9.148, "hse06_gap_between_levels_at_gamma_ev": 0.878, "failures": [], "structure_from_the_learned_potential": {"cubic_cell_side_angstrom": 8.447, "positions_angstrom": {"C": [[5.991, 2.892, 5.947], [0.254, 2.971, 0.575], [0.296, 0.7, 1.084], [2.389, 1.017, 2.552], [1.915, 0.754, 1.145], [5.871, 0.137, 0.939], [0.924, 2.082, 2.825], [1.786, 3.82, 4.46], [1.436, 7.36, 2.951], [1.269, 4.275, 5.773], [6.217, 1.449, 1.311], [4.461, 7.35, 5.618], [1.891, 6.724, 1.58], [2.166, 6.725, 5.176], [6.134, 4.127, 2.003], [5.487, 4.861, 4.55], [5.584, 5.2, 0.916], [0.499, 3.886, 7.927], [3.07, 3.125, 7.036], [8.319, 1.007, 2.513], [4.812, 1.393, 3.452], [1.049, 6.188, 7.359], [3.891, 6.478, 3.325], [4.442, 6.932, 8.217], [0.651, 5.731, 1.26], [8.039, 7.764, 4.519], [3.229, 3.605, 4.53], [3.314, 5.256, 6.705], [0.749, 1.766, 6.553], [3.873, 3.952, 3.194], [7.796, 1.717, 7.3], [2.474, 1.925, 0.428], [7.214, 0.572, 6.525], [7.309, 5.945, 3.402], [0.013, 8.063, 3.08], [1.484, 3.196, 6.845], [8.271, 1.767, 0.238], [0.594, 4.6, 2.349], [2.417, 3.209, 1.237], [4.401, 6.144, 1.107], [4.712, 6.903, 2.322], [7.258, 1.157, 5.129], [6.819, 2.903, 7.162], [3.132, 5.23, 2.872], [6.772, 1.433, 2.645], [7.702, 4.136, 7.103], [8.374, 6.349, 4.331], [5.919, 7.325, 5.326], [5.997, 8.204, 6.81], [6.984, 5.541, 7.392], [3.498, 4.331, 7.862], [0.981, 3.211, 1.806], [5.528, 5.187, 6.908], [5.932, 0.345, 3.28], [7.859, 6.626, 1.095], [6.739, 2.495, 4.752], [3.769, 3.822, 5.812], [8.22, 4.333, 5.63], [6.467, 5.936, 4.722], [3.676, 1.695, 2.683], [1.147, 7.618, 7.981], [1.145, 5.115, 8.438], [2.225, 7.854, 0.557], [6.671, 6.144, 0.27], [3.673, 0.555, 7.406], [5.37, 3.919, 3.308], [3.493, 2.985, 2.206], [1.887, 8.114, 5.728], [1.309, 6.299, 3.991], [4.4, 6.228, 6.785], [3.03, 5.623, 1.455], [8.384, 7.862, 0.393], [5.842, 2.447, 3.569], [5.952, 2.817, 1.04], [1.982, 5.65, 6.254], [5.825, 3.185, 8.217], [5.086, 4.418, 8.123], [5.243, 4.156, 5.818], [1.042, 0.047, 6.793], [7.605, 4.507, 2.954], [0.675, 1.564, 5.077], [4.604, 0.224, 6.344], [1.753, 0.565, 4.763], [7.322, 7.078, 2.41], [8.057, 6.421, 6.67], [6.634, 8.368, 4.498], [2.293, 8.419, 3.555], [0.725, 2.711, 4.146], [7.855, 3.496, 4.345], [3.463, 7.967, 8.27], [2.553, 4.573, 0.508], [7.818, 5.691, 5.426], [8.204, 7.923, 6.191], [1.683, 4.968, 3.424], [3.447, 7.189, 4.497], [5.898, 7.778, 2.238], [3.189, 1.836, 7.741], [5.818, 7.579, 8.232]], "H": [[4.581, 5.443, 4.402], [7.594, 8.157, 8.208], [5.255, 2.138, 6.115], [4.615, 0.938, 5.527]]}}, "structure_relaxed_by_dft": {"cubic_cell_side_angstrom": 8.447, "positions_angstrom": {"C": [[5.992, 2.881, 5.942], [0.232, 2.99, 0.589], [0.295, 0.703, 1.082], [2.385, 1.03, 2.545], [1.897, 0.756, 1.147], [5.887, 0.131, 0.938], [0.925, 2.08, 2.821], [1.786, 3.796, 4.459], [1.436, 7.368, 2.946], [1.271, 4.276, 5.769], [6.21, 1.441, 1.294], [4.461, 7.339, 5.634], [1.888, 6.728, 1.582], [2.174, 6.735, 5.178], [6.136, 4.123, 1.994], [5.481, 4.861, 4.546], [5.582, 5.19, 0.905], [0.492, 3.893, 7.933], [3.056, 3.131, 7.038], [8.308, 1.018, 2.507], [4.794, 1.43, 3.489], [1.05, 6.189, 7.357], [3.889, 6.491, 3.311], [4.434, 6.925, 8.22], [0.656, 5.741, 1.265], [8.038, 7.772, 4.517], [3.247, 3.488, 4.535], [3.323, 5.227, 6.672], [0.742, 1.779, 6.559], [3.884, 3.922, 3.177], [7.79, 1.73, 7.304], [2.468, 1.929, 0.428], [7.216, 0.572, 6.543], [7.31, 5.949, 3.406], [0.005, 8.073, 3.069], [1.487, 3.206, 6.842], [8.265, 1.784, 0.238], [0.607, 4.611, 2.36], [2.397, 3.215, 1.223], [4.401, 6.128, 1.111], [4.709, 6.907, 2.313], [7.297, 1.154, 5.135], [6.817, 2.909, 7.152], [3.138, 5.224, 2.883], [6.744, 1.437, 2.652], [7.7, 4.143, 7.103], [8.371, 6.357, 4.331], [5.921, 7.323, 5.339], [6.002, 8.186, 6.8], [6.987, 5.538, 7.391], [3.496, 4.33, 7.867], [0.972, 3.219, 1.812], [5.537, 5.185, 6.903], [5.93, 0.348, 3.3], [7.858, 6.628, 1.096], [6.752, 2.5, 4.75], [3.762, 3.877, 5.826], [8.22, 4.339, 5.626], [6.46, 5.944, 4.724], [3.691, 1.698, 2.614], [1.146, 7.616, 7.982], [1.145, 5.121, 8.442], [2.213, 7.849, 0.561], [6.663, 6.144, 0.267], [3.678, 0.553, 7.431], [5.382, 3.919, 3.299], [3.493, 2.974, 2.158], [1.89, 8.126, 5.736], [1.312, 6.308, 3.998], [4.406, 6.218, 6.778], [3.026, 5.62, 1.466], [8.377, 7.86, 0.391], [5.868, 2.457, 3.563], [6.011, 2.828, 1.03], [1.978, 5.648, 6.253], [5.837, 3.193, 8.214], [5.077, 4.416, 8.114], [5.253, 4.151, 5.814], [1.036, 0.059, 6.797], [7.613, 4.511, 2.964], [0.657, 1.563, 5.077], [4.601, 0.222, 6.355], [1.766, 0.575, 4.772], [7.319, 7.079, 2.406], [8.052, 6.42, 6.679], [6.647, 8.362, 4.506], [2.307, 8.43, 3.562], [0.726, 2.713, 4.141], [7.856, 3.505, 4.341], [3.466, 7.962, 8.284], [2.549, 4.58, 0.511], [7.813, 5.696, 5.43], [8.2, 7.923, 6.208], [1.697, 4.969, 3.441], [3.46, 7.187, 4.504], [5.897, 7.777, 2.241], [3.173, 1.83, 7.74], [5.818, 7.557, 8.229]], "H": [[4.576, 5.436, 4.463], [7.593, 8.146, 8.197], [5.26, 2.118, 6.1], [4.585, 0.947, 5.543]]}}, "run_times": ["melt and quenches on learned NEPs in LAMMPS, and an anneal on PET-MAD-S 1.6, 6 runs (101 to 106 atoms): 6,155 to 6,632 s each on 4 vCPUs (AMD EPYC).", "r²SCAN+rVV10 relaxation in VASP, 6 runs (101 to 106 atoms): 161 to 1,850 s each on 16 vCPUs (AMD EPYC, Intel Xeon).", "r²SCAN response to a field in VASP, with no result, 3 runs: 66 to 185 s each on 16 vCPUs (AMD EPYC, Intel Xeon).", "r²SCAN+rVV10 elastic constants in VASP, 6 runs (101 to 106 atoms): 411 to 1,973 s each on 16 vCPUs (AMD EPYC, Intel Xeon).", "HSE06 levels in VASP, 4 runs (101 to 106 atoms): 52 to 277 s each on 16 vCPUs (AMD EPYC).", "r²SCAN optical spectrum in VASP, 4 runs (101 to 106 atoms): 226 to 703 s each on 16 vCPUs (AMD EPYC).", "r²SCAN response to a field in VASP (102 atoms): 1,029 s on 16 vCPUs (Intel Xeon).", "r²SCAN+rVV10 force constants in VASP (102 atoms): 640 s on 16 vCPUs (AMD EPYC)."]}